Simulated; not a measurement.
{"material": "amorphous Ge₂₈Sn₆Se₆₆", "family": "infrared chalcogenide glasses", "design": {"base": "Se", "second": "Sn", "second_percent": 6, "third": "Ge", "third_percent": 28, "fourth": null, "fourth_percent": 0}, "nominal_atomic_percent": {"Ge": 28.0, "Se": 66.0, "Sn": 6.0}, "method": "One cell of this glass, which learned potentials quenched from the melt and DFT then relaxed. One cell's values scatter about the glass's. The melts were cooled under a load, which was chosen to bring six trial glasses near their measured densities. So fast a quench leaves more disorder than a real glass has, and the composition may really crystallise or unmix. VASP then calculated the cells in r²SCAN+rVV10 at one k-point, without spin. A cell counts as relaxed if no force is over 0.15 eV/Å. A learned potential proposes how the ions follow a strain or a field, and directions in which it slides are pinned. That can leave one cell's modulus a fifth too high. The moduli are Voigt's averages, an upper bound. Neighbours are counted within 0.4 Å of the sum of their covalent radii but not across four-membered rings, and their means are over the atoms. The mean bond length averages each kind of bond's median. The formation energy is from the elements' crystals and molecules, whose runs had their own cutoff and k-meshes, with no correction. The electrons' responses are plain r²SCAN's. The spectrum is of independent electrons on a finer mesh, with the empty bands raised by HSE06's shift. Tauc's line is fitted where α is 100,000 to 400,000 per cm. The index is at 1550 nm, from that spectrum alone. The index leaves out the defects' absorption, below the Tauc gap or under 0.25 eV in r²SCAN. A nearly gapless cell's index can be a fifth from the others'.", "check_against_measurements": {"summary": "Against measurements on chalcogenide films and glasses, this method's mean error, and its root-mean-square error in a change, were: density 3% low and 4% (32 cases, and 1 with no value); Young's modulus 14% low and 20% (32 cases); index 7% high and 11% (18 cases); dielectric constant κ 4% high and 24% (8 cases, and 2 with no value); Tauc gap 22% low and 29% (27 cases). Over amorphous materials of all sorts, they were 1% high and 2% for 50 bond lengths, and 1% high and 13% for 53 coordination numbers. Between like materials the Tauc gap did no better than predicting no change. There were too few cases to judge dielectric constant κ. No formation energy or thermal conductivity was compared.", "properties": {"density": {"bar": "met", "least_change_taken_as_resolved": "10%"}, "Young's modulus": {"bar": "missed, with an error in a change of 20%, against a bar of 13% and 44% for predicting no change", "least_change_taken_as_resolved": "22%"}, "refractive index": {"bar": "missed, with an error in a change of 11%, against a bar of 3.5% and 22% for predicting no change", "least_change_taken_as_resolved": "13%"}, "mean bond length": {"bar": "missed, with an error in a change of 2.7% among films, against a bar of 2% and 22% for predicting no change", "least_change_taken_as_resolved": "4%"}, "mean coordination number": {"bar": "missed, with an error in a change of 13% (15% among films), against a bar of 10% and 69% for predicting no change", "least_change_taken_as_resolved": "17%"}}, "failed": {"Tauc gap, between like materials": "an error in a change of 29%, against a bar of 9% and 24% for predicting no change"}}, "atoms_in_the_cell": {"Ge": 28, "Se": 66, "Sn": 6}, "density_g_per_cm3": 4.339, "youngs_modulus_gpa": 15.729, "mean_coordination": 2.7, "mean_bond_length_angstrom": 2.417, "formation_energy_ev_per_atom": -0.216, "static_dielectric_constant": 9.711, "refractive_index": 2.567, "tauc_gap_ev": 1.72, "bulk_modulus_gpa": 14.378, "shear_modulus_gpa": 5.969, "electronic_dielectric_constant": 6.422, "hse06_gap_between_levels_at_gamma_ev": 1.403, "failures": [], "structure_from_the_learned_potential": {"cubic_cell_side_angstrom": 14.376, "positions_angstrom": {"Ge": [[0.943, 8.107, 11.31], [12.846, 4.104, 4.755], [3.028, 10.785, 3.344], [11.875, 13.01, 7.125], [5.874, 12.128, 5.056], [8.862, 12.742, 12.887], [8.76, 6.173, 7.325], [6.338, 1.057, 3.621], [13.57, 2.057, 12.797], [0.1, 10.134, 2.792], [1.362, 8.254, 7.708], [9.843, 2.542, 11.129], [13.97, 10.906, 9.373], [4.651, 6.666, 0.118], [3.223, 2.533, 8.141], [7.728, 4.257, 4.133], [6.49, 11.839, 11.001], [6.686, 1.643, 10.447], [7.934, 5.284, 1.33], [11.154, 11.056, 1.126], [13.324, 6.776, 3.17], [1.444, 0.936, 0.023], [2.381, 13.446, 9.615], [0.998, 6.845, 14.13], [7.57, 8.712, 9.411], [6.146, 4.884, 12.241], [5.063, 13.746, 8.06], [12.49, 1.445, 6.221]], "Se": [[8.906, 4.089, 6.199], [11.178, 0.587, 10.936], [5.605, 8.416, 1.273], [9.279, 6.47, 14.22], [4.347, 11.459, 1.529], [5.616, 10.01, 9.803], [6.743, 6.633, 8.557], [2.647, 5.695, 1.005], [8.92, 9.731, 7.626], [4.59, 14.077, 4.563], [2.054, 1.393, 9.907], [1.294, 3.013, 13.283], [7.513, 11.247, 3.602], [0.506, 5.111, 3.995], [2.043, 8.803, 2.504], [1.068, 12.04, 3.831], [12.797, 3.615, 7.084], [4.913, 3.05, 11.434], [10.909, 13.303, 1.945], [12.487, 1.925, 3.898], [3.066, 13.985, 13.341], [11.837, 3.445, 13.674], [13.135, 8.86, 4.277], [13.247, 1.568, 10.477], [2.132, 1.067, 2.277], [0.417, 10.404, 7.201], [4.36, 10.321, 5.273], [5.849, 4.509, 0.385], [2.974, 12.808, 7.432], [10.601, 6.25, 8.763], [6.638, 11.904, 13.367], [2.109, 2.741, 6.044], [13.229, 6.731, 0.806], [9.028, 8.125, 5.857], [8.402, 3.258, 9.467], [11.133, 11.531, 5.434], [8.275, 2.069, 12.869], [8.591, 12.843, 10.477], [4.635, 6.795, 12.157], [13.216, 9.028, 10.601], [8.875, 8.738, 11.307], [0.438, 5.908, 11.999], [3.277, 4.716, 8.957], [5.603, 3.211, 4.284], [0.958, 12.121, 10.93], [11.787, 11.833, 9.187], [7.336, 6.443, 3.336], [2.843, 7.495, 6.039], [6.304, 0.711, 1.3], [6.892, 12.556, 7.205], [1.75, 8.976, 13.365], [9.396, 0.355, 14.119], [10.517, 0.56, 7.194], [2.633, 8.394, 9.694], [9.917, 9.453, 2.237], [8.92, 3.345, 2.272], [4.776, 13.563, 10.511], [13.614, 0.115, 14.136], [11.275, 4.411, 11.616], [8.427, 0.771, 4.728], [11.344, 5.77, 4.019], [10.621, 11.174, 13.139], [13.467, 10.683, 0.71], [5.457, 1.698, 7.787], [14.149, 6.488, 7.881], [13.982, 14.047, 6.74]], "Sn": [[4.007, 13.97, 1.372], [9.428, 12.875, 3.986], [11.499, 8.451, 7.512], [8.113, 9.048, 0.039], [1.846, 5.221, 6.84], [8.671, 5.936, 11.418]]}}, "structure_relaxed_by_dft": {"cubic_cell_side_angstrom": 14.495, "positions_angstrom": {"Ge": [[1.003, 8.403, 11.383], [13.045, 4.142, 4.727], [3.052, 10.893, 3.333], [11.771, 13.095, 7.143], [5.871, 12.246, 5.067], [9.175, 12.852, 13.289], [8.803, 6.214, 7.396], [6.416, 1.018, 3.622], [13.576, 2.203, 12.876], [0.141, 10.169, 2.856], [1.341, 8.451, 7.859], [9.706, 2.403, 11.232], [13.887, 11.073, 9.363], [5.007, 6.677, 14.424], [3.268, 2.644, 8.31], [7.807, 4.249, 4.197], [6.462, 12.102, 11.732], [6.424, 1.317, 10.529], [8.043, 5.17, 1.33], [11.365, 11.158, 1.176], [13.548, 6.798, 3.127], [1.436, 1.016, 14.436], [2.039, 13.835, 9.357], [1.195, 7.025, 14.159], [7.762, 8.737, 9.665], [6.403, 4.323, 12.432], [4.764, 13.749, 8.041], [12.57, 1.464, 6.233]], "Se": [[9.012, 4.149, 6.243], [11.198, 0.552, 10.99], [5.877, 8.478, 1.083], [9.409, 6.305, 14.34], [4.272, 11.588, 1.459], [5.992, 10.103, 10.258], [6.872, 6.686, 8.71], [2.898, 5.836, 0.768], [8.944, 9.731, 7.695], [4.601, 14.192, 4.495], [1.691, 1.652, 9.767], [1.217, 3.123, 13.35], [7.494, 11.345, 3.594], [0.581, 5.156, 3.986], [2.108, 8.866, 2.539], [1.08, 12.092, 3.9], [12.948, 3.636, 7.067], [4.763, 2.761, 11.675], [11.146, 13.396, 2.062], [12.648, 1.943, 3.908], [3.094, 14.196, 13.401], [11.844, 3.643, 13.693], [13.267, 8.862, 4.274], [13.187, 1.702, 10.563], [2.135, 1.096, 2.215], [0.253, 10.486, 7.222], [4.371, 10.428, 5.249], [5.901, 4.434, 0.516], [2.614, 13.476, 7.059], [10.75, 6.22, 8.67], [7.237, 11.838, 14.193], [2.314, 3.133, 6.165], [13.552, 6.817, 0.751], [8.946, 8.155, 5.891], [8.175, 2.964, 9.575], [11.049, 11.588, 5.468], [8.342, 1.948, 13.131], [8.695, 12.965, 10.99], [5.334, 6.649, 12.114], [13.337, 9.198, 10.703], [9.426, 8.662, 11.28], [0.541, 6.165, 12.016], [3.533, 4.779, 9.276], [5.712, 3.147, 4.403], [0.558, 12.595, 10.736], [11.638, 11.847, 9.159], [7.439, 6.415, 3.311], [2.847, 7.668, 6.199], [6.355, 0.68, 1.3], [6.642, 12.52, 7.309], [1.872, 9.201, 13.439], [9.675, 0.431, 14.405], [10.571, 0.644, 7.24], [2.678, 8.818, 9.784], [9.978, 9.635, 2.223], [9.022, 3.272, 2.389], [4.188, 13.301, 10.283], [13.7, 0.215, 14.165], [11.135, 4.352, 11.573], [8.445, 0.634, 4.819], [11.537, 5.783, 3.916], [11.007, 11.35, 13.324], [13.676, 10.754, 0.79], [5.42, 1.598, 7.982], [14.411, 6.549, 8.145], [13.914, 14.039, 6.692]], "Sn": [[4.015, 14.116, 1.313], [9.455, 12.924, 3.919], [11.451, 8.515, 7.454], [8.373, 9.142, 14.333], [2.099, 5.445, 7.244], [8.67, 5.963, 11.631]]}}, "run_times": ["melt and quench on a learned NEP in LAMMPS, and an anneal on PET-MAD-S 1.6, 6 runs (100 atoms): 1,309 to 1,763 s each on 4 vCPUs (AMD EPYC).", "r²SCAN+rVV10 relaxation in VASP, 6 runs (100 atoms): 742 to 2,562 s each on 16 vCPUs (AMD EPYC, Intel Xeon).", "r²SCAN response to a field in VASP, 4 runs (100 atoms): 1,327 to 2,559 s each on 16 vCPUs (AMD EPYC).", "r²SCAN+rVV10 force constants in VASP, 4 runs (100 atoms): 474 to 680 s each on 16 vCPUs (AMD EPYC).", "r²SCAN+rVV10 elastic constants in VASP, 5 runs (100 atoms): 827 to 1,641 s each on 16 vCPUs (AMD EPYC, Intel Xeon).", "HSE06 levels in VASP, 4 runs (100 atoms): 163 to 297 s each on 16 vCPUs (AMD EPYC).", "r²SCAN optical spectrum in VASP, 4 runs (100 atoms): 445 to 762 s each on 16 vCPUs (AMD EPYC).", "r²SCAN+rVV10 elastic constants in VASP, with no result: 1,107 s on 16 vCPUs (AMD EPYC)."]}